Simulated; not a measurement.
{"formula": "AgSnO(AsO4)", "space_group": "C2/c", "property": "point defect", "of": {"defect": "F on O's site", "site": ["O", "4e", 0, 0.0788, 0.25]}, "method": {"name": "HSE06 supercell at one k-point, with the atoms held where r²SCAN left them after a search in PBEsol, and corrected for its size", "program": "VASP 6.6.1, with our DFT code for the band gap and the permittivities, and pydefect 0.10.1 for the correction"}, "notes": ["Charges from +1 to −1 were calculated, in a supercell of 80 atoms whose images lie 10.4 Å apart. There, at one mean-value k-point, away from Γ, VASP relaxed twelve defect structures with PBEsol, and then, with r²SCAN, the best at each charge that the defect held. A relaxation stops, often at its first step in the second functional, once it is predicted to gain under 4 meV more in the first or 8 meV in the second, and that gain is counted. One that runs out of steps may have up to 50 meV left. The size correction (after Kumagai and Oba) uses a static permittivity of 9.2 to 11.6 by axis. Of three sites it is on the one that is lowest at a charge of +1, by 0.76 and 0.89 eV in PBEsol. Its other charges were started only there, and on another site its levels may differ.", "Only the nearest neighbours are listed, so longer bonds may be left out.", "A shallow level's depth isn't the hybrid's own, since the model takes its mass and permittivity from the study in r²SCAN.", "The remaining notes are on the crystal's structure and ground state.", "r²SCAN puts Cu's and Ag's filled d levels too high, so such a compound's gap is typically 0.8 to 1.5 eV too narrow, and can close."], "caution": "Some of these results are doubtful; see the notes after them.", "values": {"host_band_gap_eV": 2.3, "stable_charges": [1, 0], "transition_levels": [{"charges": "+1/0", "above_valence_band_eV": 2.25, "below_conduction_band_eV": 0.04, "kind": "shallow donor"}]}, "structure": {"cell": {"a": 6.998, "b": 9.05, "c": 7.32, "beta": 114.95}, "sites": [["Ag", "4e", 0, 0.3321, 0.25], ["Sn", "4a", 0, 0, 0], ["As", "4e", 0, 0.6819, 0.25], ["O", "4e", 0, 0.0788, 0.25], ["O", "8f", 0.1032, 0.2114, 0.6235], ["O", "8f", 0.1838, 0.4315, 0.9159]], "relaxed_in": "r²SCAN", "starting_structure": "a calculated one from the Alexandria database"}, "ground_state": {"method": "r²SCAN", "program": "our DFT code", "energy_above_hull_meV_per_atom": 2, "magnetic_order": "none"}, "notes_on_the_results": {"notes": ["VASP then ran HSE06 on two of the defect's structures and on the perfect cell, with the atoms held. Those are the states that were stable in r²SCAN or might become so, and the hybrid hasn't tested any other charge. The valence-band top is the perfect cell's highest level, moved by r²SCAN's step from its k-point to the true top, and the gap of 2.3 eV is HSE06's by our DFT code. These values leave out spin–orbit coupling, which narrows the ground state's gap by 0.05 eV.", "As the Fermi level rises through the gap, the defect's charge goes from +1 to 0. (+1/0) is shallow: no deeper state of its electron was found, and a hydrogen-like model with a calculated band mass of 0.32 free-electron masses binds it by roughly 0.043 eV. No negative state was found to be stable in the gap.", "Counting from the valence-band top, the study from r²SCAN's energies, in the same gap, has (+1/0) shallow, about 0.043 eV from the conduction-band bottom by a hydrogen-like model.", "At a charge of +1, it has 2 Sn at 2.08 Å and 1 Ag at 2.49 Å, where O had 2 Sn at 1.96 Å and 1 Ag at 2.29 Å.", "In HSE06 some of the charge is in a band at a charge of 0, so that state is left out.", "At a charge of −1 the extra electrons spread widely from each of the search's usual starting structures that settled in PBEsol, whose conduction band lies too low. So four distorted starting structures were relaxed again at a k-point where that band lies 1.02 eV higher. None gave a settled structure with those electrons localised in the gap. A DX centre isn't ruled out.", "These further numbers aren't settled. A state at a charge of 0 isn't counted, since some of the charge is in a band. If it is counted, then by HSE06's own states, at +1 and 0, (+1/0) lies 0.25 eV inside the conduction band. The energy of so spread an electron depends on the cell. At its one k-point, the perfect crystal's lowest empty level lies 0.59 eV above the conduction-band bottom, and the electron gains up to 0.12 eV by exchange with itself."], "on_the_method": {"known_error": "Twenty donors' levels were 0.13 eV from measured ones on average, but the eight deeper than 0.1 eV were 0.3 off and the worst 1.2."}}, "run_times": {"this_property": ["Our DFT code, r²SCAN single point (16 atoms, 45 k-points): 6 s on 4 vCPUs (AMD EPYC).", "Our DFT code, HSE06 single point with band energies (16 atoms, 84 k-points, bands at 2 k-points): 1.9 min on 16 vCPUs (AMD EPYC).", "Our DFT code, r²SCAN single point with band energies (16 atoms, 100 k-points, bands at 4 k-points): 13 s on 4 vCPUs (AMD EPYC).", "Our DFT code, r²SCAN DFPT Γ-point phonons, permittivity and Born charges with their ground state (16 atoms, 120 k-points, further k-points of its own for the field's response): 1.8 min on 16 vCPUs (AMD EPYC).", "pydefect, finite-size charge corrections, 13 runs: 2 to 3 s each on 4 vCPUs (AMD EPYC), summing to 27 s.", "Its runs, timed or not, include those on the perfect crystal, and the semilocal search for the defect's structures."]}}